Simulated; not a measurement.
{"formula": "Y2Mn3FeSi4", "space_group": "P-4m2", "property": "relaxed structure and formation energy", "method": {"name": "r²SCAN", "program": "dft", "known_error": "On magnetic metals in our tests, it missed measured formation enthalpies by 0.08 eV per atom and volumes by 2% on average. Its competing phases and elements may have used any of our builds. Put on one zero, their energies agreed within 0.13 meV per atom in nine of ten, but about one magnetic run in fifty ended in another state."}, "notes": ["A learned potential took the relaxation's first steps, and DFT finished it. No distortion of lower symmetry was looked for, except any that an order of spins or orbitals brings, so the crystal may be unstable against one.", "The hull is built from a list of measured and predicted phases of these elements, in the same method. Most of those were relaxed by a learned potential and then loosely by DFT, which in a few left the potential's cell as it was.", "In our tests the cohesive energies of 22 transition metals missed by 0.4 eV per atom on average, and a compound carries its elements' errors in proportion.", "The states at the Fermi level are averaged over about 0.1 eV.", "A label such as Mn1 counts that element's sites, in the structure's order.", "Our list of phases has no other structure of this formula, so none was compared.", "r²SCAN puts the magnetic metals Cr, Fe and Co too low in energy beside many of their compounds, so one that has been made can seem unstable, most of all where that element is among its competing phases. In our tests, the formation energies of CoSb, Co₂P, Zr₂Co, HfCo₂, FeGe, FeSi and Cr₃Si lay about 0.1 to 0.2 eV per atom above measured ones, but those of Pt's alloys with Cr or Fe (CrPt₃, FePt, FePt₃ and Fe₃Pt) lay about as far below.", "r²SCAN can give a metal moments that are too large, or that the real one lacks, and can choose the wrong order."], "caution": "Some of these results are doubtful; see the notes after them.", "structure": {"cell": {"a": 3.954, "c": 10.459}, "sites": [["Y", "2g", 0, 0.5, 0.2536], ["Mn", "1a", 0, 0, 0], ["Mn", "1b", 0.5, 0.5, 0], ["Mn", "1c", 0.5, 0.5, 0.5], ["Fe", "1d", 0, 0, 0.5], ["Si", "2g", 0, 0.5, 0.6298], ["Si", "2g", 0, 0.5, 0.8599]], "relaxed_in": "r²SCAN", "before_relaxation": {"source": "a guess, made by putting other elements into another crystal's structure, and relaxing or resizing it with learned potentials", "space_group": "P-4m2", "cell": {"a": 3.887, "c": 10.496}, "sites": [["Y", "2g", 0, 0.5, 0.2503], ["Mn", "1a", 0, 0, 0], ["Mn", "1b", 0.5, 0.5, 0], ["Mn", "1c", 0.5, 0.5, 0.5], ["Fe", "1d", 0, 0, 0.5], ["Si", "2g", 0, 0.5, 0.6332], ["Si", "2g", 0, 0.5, 0.8673]]}}, "values": {"formation_energy_eV_per_atom": -0.619, "energy_above_hull_meV_per_atom": 0, "cohesive_energy_eV_per_atom": 4.75, "band_gap_eV": 0.0, "states_at_fermi_level_per_eV_per_atom": 0.56, "unenhanced_sommerfeld_coefficient_mJ_per_K2_per_mol_of_atoms": 1.32, "density_g_per_cm3": 5.19, "volume_Å3_per_atom": 16.35, "magnetic_order": "ferrimagnetic", "kind_of_order_is_decided_in_this_method": false, "net_moment_μB_per_formula_unit": 5.1, "dimensions_of_bonding": 3, "is_polar": false, "nearest_neighbours_Å": {"Fe–Si": 2.4, "Mn–Si": 2.4, "Si–Si": 2.41, "Y–Si": 3.04}, "neighbours": {"Y": "8 Si (4 at 3.04 and 4 at 3.05 Å), 6 Mn (2 at 3.25 and 4 at 3.31 Å) and 2 Fe at 3.25 Å", "Mn1 and Mn2": "4 Si at 2.46 Å, 4 Mn at 2.80 Å and 4 Y at 3.31 Å", "Mn3": "4 Si at 2.40 Å, 4 Fe at 2.80 Å and 4 Y at 3.25 Å", "Fe": "4 Si at 2.40 Å, 4 Mn at 2.80 Å and 4 Y at 3.25 Å", "Si1": "2 Mn at 2.40 Å, 2 Fe at 2.40 Å, 1 Si at 2.41 Å and 4 Y at 3.05 Å", "Si2": "1 Si at 2.41 Å, 4 Mn at 2.46 Å and 4 Y at 3.04 Å"}, "shortest_distances_of_other_pairs_Å": {"Y–Y": 3.95, "Fe–Fe": 3.95}, "lowest_mixture_of_other_formulas": [{"formula": "YMn2Si2", "space_group": "I4/mmm", "share_of_atoms": 0.75, "formation_energy_eV_per_atom": -0.631, "structure_is_from": "the Materials Project"}, {"formula": "YFe2Si2", "space_group": "I4/mmm", "share_of_atoms": 0.25, "formation_energy_eV_per_atom": -0.578, "structure_is_from": "the Materials Project"}], "energy_above_that_mixture_meV_per_atom": -1}, "notes_on_the_results": {"notes": ["The formation energy is relative to hcp Y (ferromagnetic in r²SCAN, unlike the real metal; the moments lower that metal by about 40 meV per Y atom), antiferromagnetic δ-Mn (lower in r²SCAN than its usual form), ferromagnetic bcc Fe and diamond Si.", "The relaxed crystal is itself among the listed phases, one built by analogy with a form of Nd₂Mn₃FeSi₄.", "The magnetic order is undecided, since the lowest states are too close to rank with confidence."]}, "run_times": {"relaxation_and_ground_state": ["The learned potential PET-OMat, first guess at the structure, which DFT may not use (10 atoms): 8 s on 4 vCPUs (AMD EPYC).", "r²SCAN single point, 26 runs (10 atoms): from 16 s (196 k-points, light settings) to 75 s (196 k-points, spin-polarised, light settings) on 4 vCPUs (Intel Xeon), summing to 15 min.", "r²SCAN single point, 25 runs (spin-polarised): from 13 s (20 atoms, 128 k-points, light settings) to 1.7 min (20 atoms, 400 k-points) on 16 vCPUs, summing to 13 min.", "r²SCAN relaxation, 9 runs (spin-polarised): from 12 s (10 atoms, 256 k-points, 6 steps) to 2.3 min (20 atoms, 400 k-points, 5 steps) on 16 vCPUs, summing to 6.8 min.", "r²SCAN single point with band energies (10 atoms, 800 k-points, bands at 149 k-points, spin-polarised): 25 s on 16 vCPUs (AMD EPYC).", "Together these used 6.4 vCPU-hours."]}}